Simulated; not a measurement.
{"formula": "Ca2Zn6Sn", "space_group": "P-3m1", "property": "optical response and colour of a metal", "method": {"name": "r²SCAN", "program": "dft", "known_error": "In our tests on 21 metals, its reflectance near 633 nm missed the measured one by 4 percentage points in the median, but by 19 to 28 in copper, TiN and AuAl₂, and in an earlier test by 38 in VN."}, "notes": ["The spectrum is that of independent particles, without local fields or spin–orbit coupling. The free electrons' damping isn't calculated, but taken as 0.1 eV. The transitions between bands are smeared by 0.1 eV, and their lifetimes, which would smooth peaks and dips, are left out.", "A reflectance is a flat surface's at normal incidence, and the colour is that of its mirror reflection in daylight. They and ε are means over polarisations. The film is free-standing and has that mean ε, and the sunlight is AM1.5G. The sphere is far smaller than the wavelength, and a value for a range is a mean over photon energy. The dip is the lowest clear local minimum from 390 to 750 nm, and its place is only rough.", "The lowest plasmon is taken as the first energy at which ε₁ rises through zero with an ε₂ under 2, or under 5 if that zero is sharp. The strongest peak of energy loss can lie far higher. Over 8 eV ε₁ often grazes zero, so the plasmon can be many eV wide, and another zero could have counted. Its energy hasn't been tested against measurement."], "values": {"unscreened_plasma_energy_of_free_electrons_eV": 4.68, "polarisation_of_plasmon_and_onset": "none, as they are those of the mean ε", "lowest_plasmon_eV": 12.2, "interband_onset_eV": null, "reflectance_percent": {"450 nm": 64, "550 nm": 71, "633 nm": 75, "650 nm": 75}, "permittivity_at_633_nm": {"ε1": -19, "ε2": 21}, "dip_in_reflectance": {"wavelength_nm": 480, "reflectance_percent": 62}, "interband_ε2": {"0.5 eV": 75, "0.75 eV": 71, "1 eV": 60, "1.25 eV": 52, "1.5 eV": 40, "2 eV": 19, "3 eV": 12, "5 eV": 4.2}, "plasmonic_quality_−ε1/ε2_at_633_nm": 0.92, "colour_CIELAB": {"L*": 87, "a*": 2, "b*": 5, "C*": 6}, "sunlight_absorbed_by_an_opaque_piece_percent": 28, "daylight_through_a_10_nm_film_percent": 22, "width_of_hyperbolic_range_eV": 0.0, "absorption_of_a_small_sphere_in_water_um2_per_um3": {"400 to 700 nm": 14, "700 to 1350 nm": 2.8}, "mean_interband_ε2_from_800_to_2500_nm": 59}, "structure": {"cell": {"a": 5.75, "c": 6.096}, "sites": [["Ca", "2d", "1/3", "2/3", 0.1463], ["Zn", "6i", 0.1826, 0.8174, 0.6444], ["Sn", "1a", 0, 0, 0]], "relaxed_in": "r²SCAN", "starting_structure": "a calculated one from the Alexandria database"}, "ground_state": {"method": "r²SCAN", "program": "dft", "energy_above_hull_meV_per_atom": 86, "magnetic_order": "none"}, "notes_on_the_results": {"notes": ["With the transitions between bands, the lowest plasmon lies at 12.20 eV, where the mean ε₁ rises through zero and ε₂, with the free electrons' part, is 0.49.", "The mean ε₂ of the transitions between bands is already over 1 at 0.3 eV, the lowest energy that is looked at, so no onset is given. A clear window, in which it stays under 1 just above the plasmon, is looked for only where the plasmon lies under 5 eV.", "At 633 nm, depending on the polarisation, it reflects 77% across c and 72% along c, a contrast of 4 points by the unrounded values.", "The absorption of a small sphere of it in water has no strong, clear peak between 0.5 and 5 eV, but rises to 118 μm² per μm³ by 5 eV. The sphere's plasmon needs ε₁ near −3.5 and a small ε₂.", "From 0.67 eV to 0.79 eV, ε₁ is negative for one polarisation and positive for another. But to count as hyperbolic it has to be larger in size than ε₂ in both, and no such range is 0.05 eV wide. Within that stretch it comes nearest at 0.72 eV, where ε is −19 + 82i across c and 2.0 + 67i along c."]}, "run_times": {"this_property": ["r²SCAN single point with independent-particle optics (9 atoms, 448 k-points, 116 bands, k·p interpolation between the k-points): 82 s on 4 vCPUs (AMD EPYC)."]}}